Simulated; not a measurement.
{"defect": "a dangling bond on Ga, backed by three N", "passivant": "Si in place of the Ga", "place": "0.6 Å into the Al₀.₂₅Ga₀.₇₅N from interface 1, the metal face, (0001), of Al₀.₂₅Ga₀.₇₅N under Si₃N₄", "stack": "Si₃N₄ on the polar faces of Al₀.₂₅Ga₀.₇₅N", "series": ["one dangling bond's passivants (at H160, a dangling bond on Ga, backed by three N) in a stack of Si₃N₄ on the polar faces of Al₀.₂₅Ga₀.₇₅N, by the passivant", "Si in place of the X (X is the site's own atom), at the dangling bond that H160 leaves in a stack of Si₃N₄ on the polar faces of Al₀.₂₅Ga₀.₇₅N, and in stacks of the same bonding, by the channel's share of Al"], "model": "The clean cell has 292 atoms and is 11.5 × 11.5 Å in the plane. It repeats 12 Å of Al₀.₂₅Ga₀.₇₅N and 11 Å of amorphous Si₃N₄, with no vacuum. In the plane the Al₀.₂₅Ga₀.₇₅N has r²SCAN's lattice constant of GaN (a = 3.184 Å). About a quarter of each plane's cations are Al, at random, but its band edges are an ordered alloy's. The film is one small network of about 3.0 g/cm³, which stands in for the glass. 10% of its atoms are H, which its band edges and permittivity leave out. Interface 1 has ten Ga–N and three Al–N bonds to the film. Interface 2 has seven N–Si bonds to the film, with three threefold N atoms left unbonded to it. Both faces' bonding was chosen by counting electrons, to fill every bond and to offset the crystal's polarisation. In r²SCAN the highest filled level, which lies mostly on N in the film, is 0.5 eV over the channel's valence edge. The cell has one twofold N atom, five fourfold N atoms and one fivefold Si atom. The cell has the bonds of a model of Si₃N₄ on the polar faces of GaN. That is one of 48 networks that were annealed by switching bonds under a model of springs, with 21 H atoms on chosen sorts of site. The learned potential PET-MAD relaxed the lowest, and r²SCAN chose among eight for a low energy, a clean gap, a small field in the channel and a usual density. The cell was aged until 47 anneals and pushes with PET-MAD proposed nothing that r²SCAN put 0.01 eV lower. r²SCAN then relaxed its atoms and its period. A real interface has many local structures, and this is only one.", "method": "Plane-wave PAW DFT in our DFT code, with waves that fade out about a cutoff of 510 eV and end at 561, the one k-point (¼, ¼, ¼) and 0.01 eV of Gaussian smearing. The meta-GGA r²SCAN and the screened hybrid HSE06 each relaxed all the atoms, at a fixed lattice. The learned potential PET-MAD, which knows no charge, relaxed 12 starts of the bare defect and 15 with the passivant, and proposed their forms. Rough neutral single points, and then the relaxed states' orbitals, suggested which charges could be stable with the Fermi level between about 0.0 and 5.2 eV on HSE06's scale below. No charge past ±4 was tried, nor past ±2 in a cell that differs from the clean one only by an O atom or an added H. r²SCAN relaxed the likeliest forms, and any that were built by rule, with the charge +1, 0 or −1 when bare and +2, +1 or 0 with the passivant. HSE06 relaxed the lowest of them, and further starts. Each charge's lowest state was then solved again with a free spin and a search for lower electronic states. A charge counts only if it stays at the defect, and its periodic images are removed by this study's own solution of Komsa and Pasquarello's model for layered dielectrics. The single points are only of the charges that HSE06 holds. So small a cell can't show a shallow level. A layer's band edges are calculated apart, in the same functional on a k-mesh, and lined up by the potential at its inner atoms. They are the bulk material's, and lack a thin layer's confinement, though a monolayer's are those of the lone sheet. A crystal's have r²SCAN's shift from spin–orbit coupling, which nothing else has, and a glass's lie in the tails of its bands. No energy has vibrations or temperature.", "known_errors": "Against 10 measured activation energies of H₂'s reaction with dangling bonds and of the H's loss, with zero-point terms, HSE06 was 0.35 eV off on average (16% of their size). That missed our marks, but beat predicting no change between like cases. The others' mean misses were: HISS 0.36 eV (17%), r²SCAN 0.39 eV (18%). At the Si and Ge of a channel, its barriers counted from H₂ in the gas were on average 0.33 eV too low (21%), and its energies to free an H atom 0.48 eV too high (18%). Some of the measured barriers count from H₂ dissolved in the oxide, which could move that first error by 0.1 eV (6%) either way. Those are all in Si, SiGe, SiC or SiO₂, and no other material's, passivant's or step's energy was checked. r²SCAN's anharmonic X–H stretches were on average 2.6% from 12 measured ones, some of them on free surfaces. That failed our check, as it did no better between like cases than predicting no change. Against 10 measured levels of dangling bonds at Si and SiC under SiO₂, HSE06 was 0.58 eV off on average (28% of the gap). That failed our check, as it did no better between like cases than predicting no change. On Si its +1/0 levels were on average 0.31 eV too low (28%), and its 0/−1 levels 0.13 eV too high (12%). On SiC those of a C adatom over a second-layer C, which may not be the measured centre, were 2.01 eV too high (62%). On the hollow site, which was tried afterwards, its +1/0 level was 0.43 eV too low (13%), and its 0/−1 level 0.92 eV too high (28%). Against 46 measured levels of main-group defects in bulk crystals, placed in the middle of such stacks' channels, HSE06 gave a value for 43, and was 0.13 eV off on average (7% of the gap). That missed our marks, but beat predicting no change between like cases. Against 24 measured levels of transition metals placed likewise, HSE06 was 0.18 eV off on average (13% of the gap). That passed our check. Against 9 measured levels in insulators, which are less surely assigned, HSE06 gave a value for 7, and was 0.54 eV off on average (8% of the insulator's calculated gap), mostly too low. That missed our marks, but beat predicting no change between like cases. Against 36 measured valence offsets at insulators, HSE06 was 0.73 eV off on average (36% of their size), mostly too low. That missed our marks, but beat predicting no change between like cases. HSE06's isotropic hyperfine couplings were a median of 22% from 9 measured ones. That missed our marks, but beat predicting no change between like cases. This stack's HSE06 barrier for holes from Al₀.₂₅Ga₀.₇₅N into amorphous Si₃N₄, at its (0001) face, is 0.83 eV (19% of the latter layer's calculated gap) under one laboratory's measurement. This stack's HSE06 barrier for electrons from Al₀.₂₅Ga₀.₇₅N into amorphous Si₃N₄, at its (0001) face, is 0.70 eV (94%) over one laboratory's measurement. At the nitride's K centre (a dangling bond on Si with three N behind it), HSE06 had the neutral's spin on that Si, as measured, at 6 of 6 sites, and the measured negative U at 2 of 6 sites (with no value at 1). The mean of its two levels was 1.22 eV too low (27% of the gap). This is no independent check. A 4×4 k-mesh moved r²SCAN's formation energies of seven defects by up to 0.03 eV (about 1%) in a stack on Si that is 12 Å wide, and a Si vacancy's by 0.18 eV (about 5%) in one of 11 Å. The search for forms had one round unless the method says two, and it can miss a lower one, above all in a glass. After one round, a harder search put some charge over 0.1 eV lower in r²SCAN in 18 of 70 random defects, by 0.55 eV on average (19% of those formation energies) and up to 1.3. After two, a third round did so in 8 of 50 others, by 0.47 eV on average (23% of those formation energies) and up to 1.0. A state with fewer than two unpaired electrons had our DFT code's light search for lower electronic states, and its standard one lowered none of 180 such states. In 139 defects, VASP's r²SCAN levels on the same structures differed by 0.02 eV on average (0.8% of the first layer's HSE06 gap). In 73 cases drawn at random, a wider search from another seed found a passivated form over 0.1 eV lower in r²SCAN for 21, by up to 3.44 eV (74% of its binding energy). In 69 cases, VASP's r²SCAN binding energy on the same structures differed by 0.03 eV on average (0.5%).", "notes": ["Where a charge has rebonded, that goes into its binding and reaction energies too.", "In HSE06 the valence band of amorphous Si₃N₄ reaches into the gap of Al₀.₂₅Ga₀.₇₅N, to 0.74 eV, so a level or a Fermi level under that lies in that band.", "Bare: In HSE06's charge −1 every held start rebonded, so that the defect left the site at which it was made, or spread into the glass. A level to a charge that stayed includes that rearrangement, which needn't be undone when the carrier returns.", "With the passivant: In HSE06's charge +2 every held start rebonded, so that the defect left the site at which it was made, or spread into the glass. A level to a charge that stayed includes that rearrangement, which needn't be undone when the carrier returns."], "conventions": "Edges, levels and orbitals count from each functional's own valence edge of Al₀.₂₅Ga₀.₇₅N, where that layer comes nearest to the bare defect. A built-in field makes that edge vary with depth, which moves any energy that changes the charge. A binding energy is what it takes to remove the passivant, and a reaction energy is negative where passivation gives energy off. A solid element has its r²SCAN structure, a dense k-mesh, and no spin unless it's Cr, Mn, Fe, Co or Ni. A hybrid's energy for a metal is a doubtful zero, as the program often warned there of an unstable state, and its search lowered Co and Ni by 0.1 to 0.3 eV an atom. An energy at an edge or at mid-gap has the Fermi level there in Al₀.₂₅Ga₀.₇₅N, and each defect in its lowest held charge. Atoms keep their numbers in the clean stack, added ones follow those, and z runs across the layers. Each near atom is at its periodic image nearest the defect, so a bond may cross the cell's edge. An IAO charge is an atom's charge in our DFT code's intrinsic atomic orbitals.", "band_edges_eV": {"HSE06": {"Al₀.₂₅Ga₀.₇₅N": {"valence": 0.0, "conduction": 3.72}, "amorphous Si₃N₄": {"valence": 0.74, "conduction": 5.18}}, "HISS": {"Al₀.₂₅Ga₀.₇₅N": {"valence": 0.0, "conduction": 4.6}, "amorphous Si₃N₄": {"valence": 0.67, "conduction": 5.94}}, "TASK": {"Al₀.₂₅Ga₀.₇₅N": {"valence": 0.0, "conduction": 3.68}, "amorphous Si₃N₄": {"valence": 0.83, "conduction": 5.34}}, "r²SCAN": {"Al₀.₂₅Ga₀.₇₅N": {"valence": 0.0, "conduction": 2.9}, "amorphous Si₃N₄": {"valence": 0.8, "conduction": 4.35}}, "G₀W₀ from HSE06, in the bulk crystal, on HSE06's scale, with no like correction to the defect's levels": {"known_error": "G₀W₀'s edges aren't shown to be better than the hybrids'. It has no vertex terms or vibrations, its gap of Si is 1.41 eV, or 26% over the 1.12 measured at room temperature, and a start from r²SCAN made seven crystals' gaps 6 to 15% narrower.", "Al₀.₂₅Ga₀.₇₅N": {"valence": -0.83, "conduction": 3.66}}}, "effect on the gap of Al₀.₂₅Ga₀.₇₅N": {"bare, it has a deep level in the gap, with a charge that has rebonded; with the passivant, it has a deep level in the gap, with a charge that has rebonded": ["HSE06", "HISS", "TASK", "r²SCAN"]}, "lowest_held_charges_as_the_Fermi_level_rises_through_that_gap": {"bare": {"HSE06": ["+1", "−1"], "HISS": ["+1", "−1"], "TASK": ["+1", "−1"], "r²SCAN": ["+1", "−1"]}, "passivated": {"HSE06": ["+2", "+1", "0"], "HISS": ["+2", "+1", "0"], "TASK": ["+2", "+1", "0"], "r²SCAN": ["+2", "+1", "0"]}}, "charge_transition_levels_eV": {"bare": {"+1/0, which are never the lowest together in HSE06": {"HSE06": 2.89, "HISS": 3.38, "TASK": 2.35, "r²SCAN": 2.19}, "+1/−1": {"HSE06": 2.66, "HISS": 3.15, "TASK": 2.21, "r²SCAN": 2.01}, "0/−1, which are never the lowest together in HSE06": {"HSE06": 2.43, "HISS": 2.92, "TASK": 2.07, "r²SCAN": 1.83}}, "passivated": {"+2/+1": {"HSE06": 2.37, "HISS": 2.81, "TASK": 1.9, "r²SCAN": 1.63}, "+1/0": {"HSE06": 2.55, "HISS": 3.18, "TASK": 2.24, "r²SCAN": 1.97}}}, "agreement_of_the_functionals": {"all_give_the_reaction_with_the_elements_one_sign": true}, "bare_at_mid-gap_in_HSE06": [{"charge": "+1", "net_spin_moment_mu_B": 0, "atoms": [{"atom": "Ga137", "bonds_angstrom": {"N121": 1.877, "N132": 1.892, "N124": 1.894}, "bond_angles_degrees": [116.6, 118.7, 121.5], "iao_charge": 0.92, "iao_charge_in_the_clean_stack": 0.7}], "largest_move_of_a_host_atom_angstrom": {"within 5 Å": 0.49, "beyond": 0.08}, "included_correction_for_periodic_images_eV": 0.12}], "passivated_in_HSE06": [{"charge": "+2", "net_spin_moment_mu_B": 0, "atoms": [{"atom": "Si293", "bonds_angstrom": {"N121": 1.746, "N132": 1.757, "N124": 1.764, "N92": 1.897}, "bond_angles_degrees": [96.1, 98.1, 98.5, 115.9, 118.3, 120.7], "iao_charge": 1.45}, {"atom": "Ga77", "bonds_angstrom": {"N64": 1.892, "N61": 1.893, "N72": 1.91}, "bond_angles_degrees": [114.8, 116.4, 116.5], "iao_charge": 0.89, "iao_charge_in_the_clean_stack": 0.85}, {"atom": "N92", "bonds_angstrom": {"Si293": 1.897, "Al106": 1.923, "Al109": 1.927, "Ga117": 2.004}, "bond_angles_degrees": [84.5, 85.8, 86.5, 117.4, 119.4, 121.5], "iao_charge": -1.02, "iao_charge_in_the_clean_stack": -0.96}], "new_bonds_angstrom": {"N92–Si293": 1.9, "N121–Si293": 1.75, "N124–Si293": 1.76, "N132–Si293": 1.76}, "broken_bonds_angstrom": {"Ga77–N92": 2.54}, "largest_move_of_a_host_atom_angstrom": {"within 5 Å": 0.36, "beyond": 0.08}, "included_correction_for_periodic_images_eV": 0.4, "near_atoms_angstrom": {"Si293": [-0.1, -0.06, -1.04], "N124": [0.34, 1.63, -0.8], "N132": [1.09, -1.34, -0.83], "N121": [-1.77, -0.52, -0.79], "N92": [-0.12, 0.0, -2.93], "Ga139": [2.91, -0.78, -0.2], "Ga140": [2.13, 2.21, -0.15], "N272": [2.52, -0.89, 1.62], "Ga142": [-2.15, -2.36, 0.09], "Ga138": [-0.98, 3.06, 0.0], "Al136": [-3.18, 0.72, -0.18], "Al144": [0.8, -3.19, -0.19], "Al109": [0.37, 1.86, -2.76], "Al106": [-1.95, -0.57, -2.75], "Ga117": [1.3, -1.41, -2.85], "Si201": [2.14, 0.41, 2.73], "N157": [2.03, 2.15, 1.93], "Ga77": [-0.09, -0.04, -5.47], "N72": [1.26, -1.34, -5.81], "N64": [0.34, 1.76, -5.86], "N61": [-1.87, -0.53, -5.91]}}, {"charge": "+1", "net_spin_moment_mu_B": 1, "atoms": [{"atom": "Si293", "bonds_angstrom": {"N121": 1.777, "N132": 1.798, "N124": 1.799}, "bond_angles_degrees": [109.9, 112.0, 114.3], "iao_charge": 1.08}], "new_bonds_angstrom": {"N121–Si293": 1.78, "N124–Si293": 1.8, "N132–Si293": 1.8}, "largest_move_of_a_host_atom_angstrom": {"within 5 Å": 0.17, "beyond": 0.05}, "hirshfeld_spins": {"Si293": 0.55}, "hyperfine_couplings_MHz": [{"atom": "Si293", "isotope": "Si-29", "isotropic": -690.9, "principal_values": [-809.8, -631.7, -631.2]}, {"atom": "N124", "isotope": "N-14", "isotropic": 25.3, "principal_values": [21.2, 21.6, 33.1]}, {"atom": "N132", "isotope": "N-14", "isotropic": 23.4, "principal_values": [20.2, 20.4, 29.7]}, {"atom": "N121", "isotope": "N-14", "isotropic": 20.4, "principal_values": [16.9, 17.2, 27.1]}], "localised_orbitals": [{"eV": 0.92, "spin": "up", "filling": 1.0, "share_on_the_near_atoms": 0.84, "largest_shares": {"Si293": 0.49, "N124": 0.09, "N121": 0.08, "N132": 0.08}}, {"eV": 3.52, "spin": "down", "filling": 0.0, "share_on_the_near_atoms": 0.7, "largest_shares": {"Si293": 0.4, "N124": 0.07}}], "included_correction_for_periodic_images_eV": 0.12}, {"charge": "0", "net_spin_moment_mu_B": 0, "atoms": [{"atom": "Si293", "bonds_angstrom": {"N124": 1.87, "N132": 1.879, "N121": 1.887}, "bond_angles_degrees": [100.8, 103.5, 108.9], "iao_charge": 0.77}], "new_bonds_angstrom": {"N121–Si293": 1.89, "N124–Si293": 1.87, "N132–Si293": 1.88}, "largest_move_of_a_host_atom_angstrom": {"within 5 Å": 0.22, "beyond": 0.09}, "localised_orbitals": [{"eV": 1.49, "spin": "both", "filling": 1.0, "share_on_the_near_atoms": 0.84, "largest_shares": {"Si293": 0.44, "Si201": 0.1, "N124": 0.07}}], "included_correction_for_periodic_images_eV": 0.0}], "run_times": ["r²SCAN relaxation in our DFT code, 8 runs (291 to 292 atoms): 58 to 181 s each on 16 vCPUs (AMD EPYC, Intel Xeon, Intel Xeon 6975P-C).", "search of the defect's forms with the learned potential PET-MAD, 2 runs (291 atoms): 227 to 297 s each on 16 vCPUs (AMD EPYC).", "r²SCAN single point with a search for lower states in our DFT code, 5 runs (291 to 292 atoms): 130 to 285 s each on 16 vCPUs (AMD EPYC).", "r²SCAN rough single points on the proposed forms in our DFT code, 2 runs (291 atoms): 64 to 83 s each on 16 vCPUs (AMD EPYC, Intel Xeon).", "r²SCAN relaxation in our DFT code, 5 runs (291 to 292 atoms): 18 to 24 s each on one H200.", "r²SCAN single point with a search for lower states in our DFT code, 2 runs (291 atoms): 16 s each on one H200.", "HSE06 relaxation in our DFT code, 3 runs (291 to 292 atoms): 342 to 497 s each on 16 vCPUs (AMD EPYC, Intel Xeon).", "HSE06 single point with a search for lower states in our DFT code, 4 runs (291 to 292 atoms): 34 to 50 s each on one H200.", "HSE06 relaxation in our DFT code, 3 runs (291 atoms): 16 to 26 s each on one H200.", "HISS single point with a search for lower states in our DFT code, 4 runs (291 to 292 atoms): 52 to 68 s each on one H200.", "TASK single point with a search for lower states in our DFT code, 3 runs (291 atoms): 16 to 21 s each on one H200.", "TASK single point with a search for lower states in our DFT code, 4 runs (291 to 292 atoms): 134 to 459 s each on 16 vCPUs (AMD EPYC, AMD EPYC 9755, Intel Xeon 6975P-C).", "HSE06 relaxation in our DFT code (291 atoms): 449 s on 32 vCPUs (AMD EPYC).", "HSE06 single point with a search for lower states in our DFT code, 3 runs (291 atoms): 828 to 1,144 s each on 32 vCPUs (AMD EPYC, Intel Xeon).", "HISS single point with a search for lower states in our DFT code, 3 runs (291 atoms): 1,224 to 1,730 s each on 32 vCPUs (AMD EPYC 9755)."]}